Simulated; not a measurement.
{"formula": "AgMn3O8", "space_group": "C2/m", "property": "Bader charges", "method": {"name": "r²SCAN+U (U = 1.7 eV on Mn), with Bader's analysis of the density", "program": "our DFT code", "known_error": "In our tests on over 100 crystals, our DFT code's and VASP's mean charges of an element differed by 0.01 e in the median, and by about 0.3 e at most, in perchlorates, where our DFT code's match a calculation with all the electrons."}, "notes": ["Sites are numbered by element in the order of the structure's list, and are given only where an element's atoms differ by 0.05 e or more.", "A Bader charge is not an oxidation state: in a salt it's usually smaller, and in an alloy it also counts how the atoms share the space.", "Our own script averages the atoms' charges, and gives any maximum of the density on a bond between two like atoms of a non-metal or metalloid to those atoms.", "Electrons between the atoms, as in an electride, count as an atom's unless the density has a maximum there.", "The remaining notes are on the crystal's structure and ground state.", "r²SCAN+U can choose the wrong magnetic order, or give one to a crystal that really has none."], "caution": "The crystal's structure or ground state is in some doubt; see the notes after the results.", "values": {"mean_charges_e": {"Ag": 1.09, "Mn": 2.02, "O": -0.89}, "charges_of_unlike_sites_e": {"O1": -0.89, "O2": -0.79, "O3": -0.94}, "mean_basin_volumes_Å3": {"Ag": 15.7, "Mn": 7.5, "O": 14.0}}, "structure": {"cell": {"a": 8.058, "b": 5.51, "c": 6.746, "beta": 91.73}, "sites": [["Ag", "2a", 0, 0, 0], ["Mn", "2c", 0, 0, 0.5], ["Mn", "4i", 0.36, 0, 0.2759], ["O", "4i", 0.2314, 0, 0.4681], ["O", "4i", 0.2563, 0, 0.0643], ["O", "8j", 0.0254, 0.2405, 0.7065]], "relaxed_in": "r²SCAN+U (U = 1.7 eV on Mn)", "starting_structure": "a guess, made by putting other elements into another crystal's structure, and relaxing or resizing it with learned potentials"}, "ground_state": {"method": "r²SCAN+U", "program": "our DFT code", "energy_above_hull_meV_per_atom": 238, "magnetic_order": "ferrimagnetic", "kind_of_order_is_decided_in_this_method": false}, "notes_on_the_results": {"notes": ["The remaining notes are on the crystal's structure and ground state.", "The magnetic order is undecided, since the lowest states are too close to rank with confidence.", "The gap depends on the order: in r²SCAN+U and on the same k-points, another state, with opposed spins and no net moment, has a gap of 0.21 eV.", "The crystal comes out as a metal with its U, which suits insulators: a U favours moments, and an order of charges or orbitals that would open a gap can be missed."]}, "run_times": {"this_property": ["Our DFT code, r²SCAN+U single point with Bader charges (12 atoms, 576 k-points, spin-polarised): 60 s on 16 vCPUs (AMD EPYC)."]}}